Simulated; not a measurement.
{"formula": "SiSe", "space_group": "Cmc2_1", "property": "effective masses", "method": {"name": "r²SCAN+rVV10 without spin–orbit coupling or phonons, as the bare bands' conductivity masses, averaged over each edge's carriers at 300 K", "program": "The DFT code and BoltzTraP2 26.3.1", "known_error": "In our tests against HSE06 with spin–orbit coupling, r²SCAN's mean masses were 8% off for the electrons of 12 semiconductors and 13% off for the holes of nine, which were mostly too light."}, "notes": ["The layers lie in the ac plane.", "A carrier's mass is the harmonic mean over directions.", "The distance to the next band is the least at one k-point, among the states within 0.1 eV of the edge.", "Coordinates of k are in the reciprocal axes of the conventional cell."], "caution": "Some of these results are doubtful; see the notes after them.", "values": {"electron_mass_mₑ": 0.42, "electron_masses_by_direction_mₑ": {"along c": 0.2, "along a": 0.59, "along b": 2.0}, "electron_mass_within_layers_mₑ": 0.3, "electron_density_of_states_mass_mₑ": 0.59, "effective_density_of_conduction_states_at_300_K_per_cm3": 1.1e+19, "conduction_bottom_at": "Γ", "distance_to_the_next_conduction_band_eV": 1.25, "hole_mass_mₑ": 0.95, "hole_masses_by_direction_mₑ": {"along c": 0.54, "along b": 0.99, "along a": 3.8}, "hole_mass_within_layers_mₑ": 0.94, "hole_density_of_states_mass_mₑ": 1.8, "effective_density_of_valence_states_at_300_K_per_cm3": 6.2e+19, "valence_top_at": "near k = (0.11, 1, 0)", "distance_to_the_next_valence_band_eV": 1.42}, "structure": {"cell": {"a": 3.506, "b": 14.032, "c": 3.967}, "sites": [["Si", "4a", 0, 0.0457, 0], ["Se", "4a", 0, 0.3493, 0.4433]], "relaxed_in": "r²SCAN+rVV10", "starting_structure": "a calculated one from the Alexandria database"}, "ground_state": {"method": "r²SCAN+rVV10", "program": "dft", "energy_above_hull_meV_per_atom": 47, "magnetic_order": "none"}, "notes_on_the_results": {"notes": ["HSE06 puts the valence top at zone-boundary point k = (0, 1, 0), so the holes' masses may differ from these.", "The remaining notes are on the crystal's structure and ground state.", "At its size, the gap in r²SCAN+rVV10 is typically 20 to 40% too narrow, by our tests, and can be under half the real one."]}, "run_times": {"this_property": ["r²SCAN+rVV10 single point with band energies, 6 runs (4 atoms, 216 k-points): from 7 s (bands at 112 k-points) to 13 s (bands at 320 k-points) on 4 vCPUs (AMD EPYC), summing to 59 s.", "BoltzTraP2, band interpolation and Boltzmann transport (4 atoms, 2 bands, 518 irreducible k-points): 5 s on 4 vCPUs (AMD EPYC).", "Together these used 4.3 vCPU-minutes."]}}